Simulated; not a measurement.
{"formula": "Ca2MgO3", "space_group": "P-3m1", "property": "point defect", "of": {"defect": "F on O's site", "site": ["O", "2d", "1/3", "2/3", 0.8536]}, "method": {"name": "HSE06 supercell at one k-point, with the atoms held where r²SCAN left them after a search in PBEsol, and corrected for its size", "program": "VASP 6.6.1, with our DFT code for the band gap and the permittivities, and pydefect 0.10.1 for the correction", "known_error": "Twenty donors' levels were 0.13 eV from measured ones on average, but the eight deeper than 0.1 eV were 0.3 off and the worst 1.2."}, "notes": ["Charges from +1 to −1 were calculated, in a supercell of 54 atoms whose images lie 9.8 Å apart. There, at one mean-value k-point, away from Γ, VASP relaxed eleven defect structures with PBEsol, and then, with r²SCAN, the best at each charge that the defect held. A relaxation stops, often at its first step in the second functional, once it is predicted to gain under 4 meV more in the first or 8 meV in the second, and that gain is counted. One that runs out of steps may have up to 50 meV left. The size correction (after Kumagai and Oba) uses a static permittivity of 13.2 to 13.9 by axis. Of two sites it is on the one that is lowest at a charge of +1, by 0.05 eV in PBEsol. Its other charges were started only there, and on another site its levels may differ.", "Only the nearest neighbours are listed, so longer bonds may be left out.", "The remaining notes are on the crystal's structure and ground state.", "The gap in r²SCAN is typically 20 to 30% too narrow, by our tests."], "caution": "Some of these results are doubtful; see the notes after them.", "values": {"host_band_gap_eV": 5.73, "stable_charges": [1, 0], "transition_levels": [{"charges": "+1/0", "above_valence_band_eV": 5.68, "below_conduction_band_eV": 0.05, "kind": "shallow donor"}]}, "structure": {"cell": {"a": 3.257, "c": 7.999}, "sites": [["Ca", "2d", "1/3", "2/3", 0.323], ["Mg", "1a", 0, 0, 0], ["O", "1b", 0, 0, 0.5], ["O", "2d", "1/3", "2/3", 0.8536]], "relaxed_in": "r²SCAN", "starting_structure": "a calculated one from the Open Quantum Materials Database"}, "ground_state": {"method": "r²SCAN", "program": "our DFT code", "energy_above_hull_meV_per_atom": 80, "magnetic_order": "none"}, "notes_on_the_results": {"notes": ["VASP then ran HSE06 on two of the defect's structures and on the perfect cell, with the atoms held. Those are the states that were stable in r²SCAN or might become so, and the hybrid hasn't tested any other charge. The valence-band top is the perfect cell's highest level, moved by r²SCAN's step from its k-point to the true top, and the gap of 5.7 eV is HSE06's by our DFT code.", "As the Fermi level rises through the gap, the defect's charge goes from +1 to 0. (+1/0) is shallow: no deeper state of its electron was found, and a hydrogen-like model with a calculated band mass of 0.69 free-electron masses binds it by roughly 0.05 eV. No negative state was found to be stable in the gap.", "Counting from the valence-band top, the study from r²SCAN's energies, in the same gap, has (+1/0) shallow, about 0.05 eV from the conduction-band bottom by a hydrogen-like model.", "At a charge of +1, it has 3 Ca at 2.39 Å and 3 Mg at 2.39 Å, where O had 3 Mg at 2.22 Å and 3 Ca at 2.35 Å.", "In HSE06 some of the charge is in a band at a charge of 0, so that state is left out.", "At a charge of −1 the extra electrons spread widely from each of the search's usual starting structures that settled in PBEsol, whose conduction band lies too low. So four distorted starting structures were relaxed again at a k-point where that band lies 0.17 eV higher. None gave a settled structure with those electrons localised in the gap. A DX centre isn't ruled out.", "These further numbers aren't settled. A state at a charge of 0 isn't counted, since some of the charge is in a band. If it is counted, then by HSE06's own states, at +1 and 0, (+1/0) lies 0.15 eV below the conduction-band bottom. The energy of so spread an electron depends on the cell. At its one k-point, the perfect crystal's lowest empty level lies 0.27 eV above the conduction-band bottom, and the electron gains up to 0.20 eV by exchange with itself.", "A shallow level's depth isn't the hybrid's own, since the model takes its mass and permittivity from the study in r²SCAN. HSE06 often makes so wide a gap too narrow, by a few tenths of an eV or, in the widest, by over 2 eV, so levels may lie further from one edge or both than is given, and one just inside the true gap may be missed."]}, "run_times": {"this_property": ["Our DFT code, r²SCAN single point (6 atoms, 144 k-points): 2 s on 4 vCPUs (Intel Xeon 6975P-C).", "Our DFT code, HSE06 single point with band energies (6 atoms, 72 k-points, bands at 1 k-point): 7 s on 16 vCPUs (AMD EPYC).", "Our DFT code, r²SCAN single point with band energies (6 atoms, 243 k-points, bands at 4 k-points): 4 s on 4 vCPUs (Intel Xeon 6975P-C).", "Our DFT code, r²SCAN DFPT Γ-point phonons, permittivity and Born charges with their ground state (6 atoms, 144 k-points, further k-points of its own for the field's response): 19 s on 4 vCPUs (AMD EPYC).", "pydefect, finite-size charge corrections, 11 runs: 2 to 3 s each on 4 vCPUs, summing to 24 s.", "Its runs, timed or not, include those on the perfect crystal, and the semilocal search for the defect's structures."]}}